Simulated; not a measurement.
{"formula": "AgAu6Sn8", "space_group": "R-3", "property": "relaxed structure and formation energy", "method": {"name": "r²SCAN", "program": "dft", "known_error": "On alloys and other crystals with few anions or none in our tests, it missed measured formation enthalpies by 0.05 eV per atom and volumes by 1.5% on average. Its competing phases and elements may have used any of our builds. Put on one zero, their energies agreed within 0.13 meV per atom in nine of ten, but about one magnetic run in fifty ended in another state."}, "notes": ["A learned potential took the relaxation's first steps, and DFT finished it. No distortion of lower symmetry was looked for, except any that an order of spins or orbitals brings, so the crystal may be unstable against one.", "The values with spin–orbit coupling rest on a further run, with no atom moved. All the others leave it out.", "The hull is built from a list of measured and predicted phases of these elements, in the same method. Most of those were relaxed by a learned potential and then loosely by DFT, which in a few left the potential's cell as it was.", "In our tests the cohesive energies of 22 transition metals missed by 0.4 eV per atom on average, and a compound carries its elements' errors in proportion.", "The states at the Fermi level are averaged over about 0.1 eV.", "A label such as Sn1 counts that element's sites, in the structure's order.", "The formation energy is relative to fcc Ag, fcc Au and grey Sn.", "Our list of phases has no other structure of this formula, so none was compared.", "r²SCAN puts grey tin, the reference for Sn, about 0.1 eV per atom too far below white tin, the metal (against the real difference in Mehl et al., arXiv:2010.07168). So a metal's formation energy can be about 0.1 eV too high for each Sn atom, as our fit to measured intermetallics also finds, with a wide scatter. That changes its energy above the hull only where elemental Sn is a competing phase."], "structure": {"cell": {"a": 8.068, "c": 19.199}, "sites": [["Ag", "3a", 0, 0, 0], ["Au", "18f", 0.0057, 0.3503, 0.924], ["Sn", "6c", 0, 0, 0.3324], ["Sn", "18f", 0.0059, 0.3185, 0.1065]], "relaxed_in": "r²SCAN", "before_relaxation": {"source": "a calculated one from the Alexandria database", "space_group": "R-3", "cell": {"a": 8.178, "c": 19.143}, "sites": [["Ag", "3a", 0, 0, 0], ["Au", "18f", 0.0038, 0.3463, 0.9276], ["Sn", "6c", 0, 0, 0.3313], ["Sn", "18f", 0.005, 0.3203, 0.1061]]}}, "values": {"formation_energy_eV_per_atom": -0.026, "energy_above_hull_meV_per_atom": 87, "cohesive_energy_eV_per_atom": 3.32, "band_gap_eV": 0.0, "states_at_fermi_level_per_eV_per_atom": 0.34, "unenhanced_sommerfeld_coefficient_mJ_per_K2_per_mol_of_atoms": 0.81, "density_g_per_cm3": 10.31, "volume_Å3_per_atom": 24.05, "magnetic_order": "none", "formation_energy_with_spin_orbit_eV_per_atom": -0.027, "band_gap_with_spin_orbit_eV": 0.0, "states_at_fermi_level_with_spin_orbit_per_eV_per_atom": 0.35, "dimensions_of_bonding": 3, "is_polar": false, "nearest_neighbours_Å": {"Au–Sn": 2.74, "Ag–Au": 3.16}, "neighbours": {"Ag": "6 Au at 3.16 Å and 6 Sn at 3.27 Å", "Au": "7 Sn (6 at 2.74 to 3.05 and 1 at 3.51 Å) and 1 Ag at 3.16 Å", "Sn1": "6 Au (3 at 2.97 and 3 at 3.05 Å) and 6 Sn (3 at 3.42 and 3 at 3.45 Å)", "Sn2": "5 Au (4 at 2.74 to 2.90 and 1 at 3.51 Å), 1 Ag at 3.27 Å and 5 Sn at 3.42 to 3.58 Å"}, "shortest_distances_of_other_pairs_Å": {"Au–Au": 3.82}, "lowest_mixture_of_other_formulas": [{"formula": "Au2Sn3", "space_group": "Pnma", "share_of_atoms": 0.778, "formation_energy_eV_per_atom": -0.115, "structure_is_from": "our own calculations"}, {"formula": "AuSn", "space_group": "P6_3/mmc", "share_of_atoms": 0.133, "formation_energy_eV_per_atom": -0.13, "structure_is_from": "the Materials Project"}, {"formula": "Ag3Au", "space_group": "Pm-3m", "share_of_atoms": 0.089, "formation_energy_eV_per_atom": -0.059, "structure_is_from": "the Materials Project"}], "energy_above_that_mixture_meV_per_atom": 87}, "notes_on_the_results": {"notes": ["No lower state came from starting with parallel spins."]}, "run_times": {"relaxation_and_ground_state": ["The learned potential PET-MAD, first guess at the structure, which DFT may not use (15 atoms): 13 s on 4 vCPUs (AMD EPYC).", "r²SCAN single point, 2 runs (15 atoms): 6 s (3×3×3 k-mesh, spin-polarised) and 6 s (98 k-points, light settings) on 4 vCPUs (AMD EPYC).", "r²SCAN single point, 3 runs (15 atoms): from 7 s (98 k-points, spin-polarised, light settings) to 22 s (324 k-points) on 16 vCPUs (Intel Xeon), summing to 42 s.", "r²SCAN relaxation (15 atoms, 5×5×5 k-mesh, 5 steps): 53 s on 16 vCPUs (Intel Xeon).", "r²SCAN single point with band energies (15 atoms, 5×5×5 k-mesh, bands at 112 k-points): 39 s on 16 vCPUs (Intel Xeon).", "r²SCAN single point with density of states (15 atoms, 4×4×4 k-mesh, 8×8×8 k-mesh for the density of states): 15 s on 16 vCPUs (Intel Xeon).", "r²SCAN+SOC single point with density of states (15 atoms, 4×4×4 k-mesh, 8×8×8 k-mesh for the density of states): 70 s on 16 vCPUs (Intel Xeon).", "Together these used 60 vCPU-minutes."]}}